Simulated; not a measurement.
{"formula": "Y2ZnSe4", "space_group": "Fd-3m", "property": "lattice thermal conductivity", "of": {"temperature_K": 300}, "method": {"name": "the phonons' Boltzmann equation with three-phonon, four-phonon and isotope scattering, and wave-like tunnelling between branches, on forces from r²SCAN+rVV10", "program": "The DFT code, phono3py 4.13 and FourPhonon 1.3, with our own scripts for the force constants", "known_error": "In our test of r²SCAN near 300 K on 44 crystals that are bonded in three dimensions, it lay typically 13% above single crystals' measured values and 50% above polycrystals', and one in ten was off by a factor of 2."}, "notes": ["The crystal is taken as perfectly ordered, and any mixing of its elements on one kind of site, as in a solid solution, would usually lower the conductivity, and greatly if their masses differ widely.", "The conductivity is a mean over directions, for the perfect lattice as it is at 0 K, whether or not that survives to this temperature.", "The force constants were fitted to the forces in 44 randomly displaced supercells, with Born charges found by perturbation theory with r²SCAN.", "The strongest bonds set the cubic forces' share, which says little of a loosely held atom.", "The carriers' medians are weighted by the heat that each mode carries, and that of the free path needn't be the product of the other two. These medians follow whichever modes still carry the heat, so more scattering can raise them.", "Branches are counted from the lowest at each wavevector.", "The phonons' mesh has 729 wavevectors, and a listed mode's share of the heat is that of all its equivalent wavevectors together. The modes nearest Γ also stand for the longer waves that the mesh misses, so their shares, and those of the lowest frequencies, depend on the mesh.", "Tunnelling between branches is in the conductivity, and is left out of the shares of the heat and of the medians.", "The grains' walls are taken to scatter every phonon.", "Wavevectors q are in the reciprocal axes of the conventional cell.", "The remaining notes are on the crystal's structure and ground state.", "A real form can lie above another if it is made at high pressure or temperature. DFT can also misrank two forms, as r²SCAN puts rutile above anatase, and hcp Co above bcc."], "caution": "The crystal's structure or ground state is in some doubt; see the notes after the results.", "structure": {"origin_choice": 2, "cell": {"a": 11.412}, "sites": [["Y", "16c", 0, 0, 0], ["Zn", "8b", 0.375, 0.375, 0.375], ["Se", "32e", 0.2492, 0.2492, 0.2492]], "relaxed_in": "r²SCAN+rVV10", "starting_structure": "a calculated one from the Materials Project"}, "values": {"conductivity_W_per_m_K": 4.3, "isotopically_pure_conductivity_W_per_m_K": 4.3, "conductivity_in_100_nm_grains_W_per_m_K": 2.3, "frequency_below_which_heat_is_carried_in_100_nm_grains_cm-1": {"50%": 47, "90%": 135}, "percent_of_heat_by_the_lowest_three_branches_in_100_nm_grains": 58, "lattice_thermal_diffusivity_mm2_per_s": 2.9, "isochoric_heat_capacity_MJ_per_m3_K": 1.5, "heat_carriers": {"median_free_path_nm": 74, "median_speed_km_per_s": 2.1, "median_lifetime_ps": 31, "percent_of_heat_capacity_that_carries_half_the_heat": 0.63}, "frequency_below_which_heat_is_carried_cm-1": {"50%": 33, "90%": 92}, "percent_of_heat_by_frequency_cm-1": {"0 to 20": 18, "20 to 40": 40, "40 to 60": 20, "60 to 80": 10, "80 to 100": 4, "100 to 120": 1, "120 to 140": 2, "over 140": 5}, "percent_of_heat_by_branch": {"1": 24, "2": 29, "3": 21, "4": 2, "5": 2, "6": 7, "7 to 42": 14}, "modes_that_carry_the_most_heat": [{"branch": 3, "at": "q = (1/9, 1/9, 1/9)", "equivalent_wavevectors": 8, "frequency_cm-1": 26, "speed_km_per_s": 4.5, "lifetime_ps": 82, "percent_of_heat": 8.9}, {"branch": 1, "at": "q = (1/9, 1/9, 1/9)", "equivalent_wavevectors": 8, "frequency_cm-1": 12, "speed_km_per_s": 2.1, "lifetime_ps": 190, "percent_of_heat": 4.4}, {"branch": 2, "at": "q = (1/9, 1/9, 1/9)", "equivalent_wavevectors": 8, "frequency_cm-1": 12, "speed_km_per_s": 2.1, "lifetime_ps": 190, "percent_of_heat": 4.4}, {"branch": 1, "at": "q = (1/3, 1/9, 1/9)", "equivalent_wavevectors": 24, "frequency_cm-1": 24, "speed_km_per_s": 2.2, "lifetime_ps": 68, "percent_of_heat": 3.9}, {"branch": 3, "at": "q = (2/9, 0, 0)", "equivalent_wavevectors": 6, "frequency_cm-1": 27, "speed_km_per_s": 4.1, "lifetime_ps": 61, "percent_of_heat": 3.9}, {"branch": 2, "at": "q = (1/3, 1/9, 1/9)", "equivalent_wavevectors": 24, "frequency_cm-1": 24, "speed_km_per_s": 2.1, "lifetime_ps": 77, "percent_of_heat": 3.8}, {"branch": 2, "at": "q = (2/9, 0, 0)", "equivalent_wavevectors": 6, "frequency_cm-1": 16, "speed_km_per_s": 2.3, "lifetime_ps": 180, "percent_of_heat": 3.6}, {"branch": 1, "at": "q = (2/9, 0, 0)", "equivalent_wavevectors": 6, "frequency_cm-1": 16, "speed_km_per_s": 2.3, "lifetime_ps": 180, "percent_of_heat": 3.6}], "heat_capacity_weighted_anharmonic_linewidth_percent_of_frequency": 1.6, "cubic_forces_at_classical_thermal_displacements_percent_of_harmonic": 20, "four_phonon_percent_of_heat_carrying_phonons_scattering": 9, "tunnelling_percent_of_conductivity": 5}, "ground_state": {"method": "r²SCAN+rVV10", "program": "dft", "energy_above_hull_meV_per_atom": 47, "magnetic_order": "none"}, "notes_on_the_results": {"notes": ["The conductivity would be 10% higher without four-phonon scattering, and unchanged in the relaxation-time approximation.", "Our own correction for the longest sound waves, which phono3py's mesh samples poorly, gives 14% of the conductivity.", "Tunnelling isn't calculated again for the mean values without four-phonon scattering, with one isotope of each element and in grains, but is held at 0.20 W/(m K).", "By the fitted force constants, the lowest optical mode at Γ is 49 cm⁻¹, with 51% of its kinetic energy on Se and 49% on Y; and the lowest mode of the waves that double the cell, at L, is 40 cm⁻¹, moving the atoms mostly across the wavevector, with 58% of its kinetic energy on Se and 36% on Y.", "A separate calculation of its harmonic spectrum, by frozen waves, found no imaginary mode at its own wavevectors.", "The remaining notes are on the crystal's structure and ground state.", "Another structure of this formula, one built by analogy with a form of Y₂ZnS₄, in space group Pnma, lies 24 meV per atom below the crystal.", "At its size, the gap in r²SCAN+rVV10 is typically 20 to 40% too narrow, by our tests, and can be under half the real one."]}, "run_times": {"this_property": ["Drawing of randomly displaced supercells: 1 s on 4 vCPUs (AMD EPYC).", "r²SCAN+rVV10 single point, 48 runs: from 9 s (42 atoms, 4 k-points) to 59 s (70 atoms, 12 k-points) on 16 vCPUs (AMD EPYC), summing to 18 min.", "r²SCAN DFPT permittivity and Born charges with their ground state (14 atoms, 5×5×5 k-mesh, 7×7×7 k-mesh for the density and further k-points of its own for the field's response): 88 s on 16 vCPUs (AMD EPYC).", "phono3py and FourPhonon, phonon Boltzmann transport with three-phonon scattering and randomly sampled four-phonon processes, after a fit of force constants to given forces (14 atoms, 729 three-phonon q-points): 1.8 min on 16 vCPUs (AMD EPYC).", "Together these used 5.8 vCPU-hours."]}}